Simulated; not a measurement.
{"formula": "SrAgF4", "space_group": "I4/mcm", "property": "refractive index and optical absorption", "method": {"name": "r²SCAN by independent particles, moved to HSE06's gap, without excitons, local fields, phonons or spin–orbit coupling", "program": "dft", "known_error": "We have no test on magnets, and in our tests on 54 other crystals with direct gaps over 1.2 eV, it missed the refractive index measured below the gap by 3% on average."}, "notes": ["The onsets share the error of HSE06's gap. We have no test on such magnets, and in our tests on 44 magnetic insulators of 3d metals HSE06 missed the measured gap by 0.7 eV on average.", "The remaining notes are on the crystal's structure and ground state.", "r²SCAN can choose the wrong magnetic order, or give one to a crystal that really has none."], "caution": "Some of these results are doubtful; see the notes after them.", "values": {"refractive_index_at_long_wavelengths": 1.6, "electronic_permittivity": 2.57, "refractive_index_at_589_nm": 1.64, "refractive_index_at_589_nm_by_polarisation": {"across c": 1.6, "along c": 1.71}, "birefringence_at_long_wavelengths": 0.076, "birefringence_at_589_nm": 0.101, "abbe_number": 17, "onset_of_direct_absorption_at_1_per_μm_eV": 3.21, "onset_above_band_gap_eV": 0.05, "onset_of_direct_absorption_at_10_per_μm_eV": 3.21, "direct_absorption_at_589_nm_per_μm": 0, "efficiency_of_an_ideal_solar_cell_0.5_μm_thick_by_direct_absorption_percent": 0.7}, "structure": {"cell": {"a": 5.756, "c": 11.136}, "sites": [["Ag", "4d", 0, 0.5, 0], ["Sr", "4a", 0, 0, 0.25], ["F", "16l", 0.1873, 0.6873, 0.129]], "relaxed_in": "r²SCAN", "starting_structure": "a calculated one, made by putting other elements into a structure from the Materials Project or the Crystallography Open Database and relaxing it with the learned potential PET-OMat"}, "ground_state": {"method": "r²SCAN", "program": "dft", "energy_above_hull_meV_per_atom": 0, "magnetic_order": "antiferromagnetic"}, "notes_on_the_results": {"notes": ["Every transition is moved up by 1.77 eV, which makes the least direct gap 3.21 eV, as in HSE06. The band gap in HSE06 is 3.16 eV, and without phonons nothing is absorbed between the two.", "The transition across r²SCAN's least direct gap is weak: its Kane energy 2|p|²/m is 0.02 eV, as a mean over polarisations (0.00 across c and 0.07 along c). Several states lie at each end, and the Kane energy is summed over those at one end. The first transition at that point whose mean Kane energy is 1 eV or more lies 2.54 eV higher. But absorption is strong just above that gap, so the transition across the least direct gap doesn't describe the edge.", "Up to 10 eV, the mean ε₂, smoothed, has peaks of 0.21 at 4.8 eV and 2.8 at 5.9 eV.", "Sunlight (AM1.5G) offers 1.2 mA/cm² above the band gap of 3.16 eV, of which a film 500 nm thick on a mirror, with no reflection at its front, absorbs 0.3 by direct transitions. With only the radiative loss of a perfect absorber with that gap, a film's efficiency would be 0.7%. That is as uncertain as the absorption near the edge.", "The shift exceeds the gap that it corrects, so the strength of the absorption near the edge is uncertain. Where that absorption is strong, the index is uncertain too, even at long wavelengths. In a magnet one shift for all transitions is crude, and those within an ion's own shell, which colour many such crystals, are missing.", "The remaining notes are on the crystal's structure and ground state.", "Without a U, the gap in r²SCAN of a compound with moments on an open d shell can be several times too narrow."]}, "run_times": {"this_property": ["HSE06 single point with band energies (24 atoms, 18 k-points, bands at 5 k-points, spin-polarised): 36 s on 16 vCPUs (AMD EPYC).", "r²SCAN single point with independent-particle optics, 2 runs (24 atoms, 100 k-points, spin-polarised): 26 s (1 k-point for the optics, 52 empty bands) and 4.4 min (97 empty bands) on 16 vCPUs (AMD EPYC).", "Together these used 86 vCPU-minutes."]}}